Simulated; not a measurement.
{"formula": "La3Ni4Ga2", "space_group": "C2/m", "property": "shifts of the vibrations at Γ with pressure", "method": {"name": "harmonic modes at Γ, from force constants by perturbation theory in r²SCAN, in cells with 2% less and more volume, with the shape and atoms relaxed", "program": "The DFT code, with our own scripts for the modes and their slopes", "known_error": "In our only test on a metal, Sb, the slope was nearly twice the measured one, while in 14 insulators without moments, half of 62 measured slopes, all under 10 cm⁻¹ per GPa, were met within 0.4."}, "notes": ["A Grüneisen parameter is −d ln ν/d ln V, and a slope is that times the frequency over the bulk modulus, both at zero pressure and 0 K.", "In our tests, two codes' Grüneisen parameters differed by up to 0.15 for lines above 170 cm⁻¹, and mostly by up to 0.4 for those from 90 to 150, and none under 90 was compared. For a line near 90 cm⁻¹ that pressure softens fast, they were −5.9 and −4.4.", "In our tests on 20 non-magnetic metals in r²SCAN, 1.5 times the k-points along each axis changed the highest line's Grüneisen parameter by 3% or less in 18, and by 10 and 14% in the other two.", "The cell's angles change too, so the axes' changes needn't add up to the volume's.", "The k-points can move a metal's low modes far: in our tests a denser mesh raised one by half in one metal, and made a large imaginary one real in another."], "caution": "Some of these results are doubtful; see the notes after them.", "values": {"highest_mode_slope_cm-1_per_GPa": 4.2, "highest_mode_gruneisen_parameter": 1.43, "least_gruneisen_parameter_of_modes_from_50_cm-1": 0.8, "modes": [{"frequency_cm-1": 60, "symmetry": "Bu", "allowed_in": "infrared", "gruneisen_parameter": 2.2, "slope_cm-1_per_GPa": 1.6, "kinetic_energy_and_motion": "La 80%, Ni 19%"}, {"frequency_cm-1": 65, "symmetry": "Ag", "allowed_in": "Raman", "gruneisen_parameter": 0.8, "slope_cm-1_per_GPa": 0.6, "kinetic_energy_and_motion": "La 36%, Ni 32%, Ga 32%"}, {"frequency_cm-1": 73, "symmetry": "Bg", "allowed_in": "Raman", "gruneisen_parameter": 1.2, "slope_cm-1_per_GPa": 1.0, "kinetic_energy_and_motion": "La 92%"}, {"frequency_cm-1": 80, "symmetry": "Au", "allowed_in": "infrared", "gruneisen_parameter": 1.2, "slope_cm-1_per_GPa": 1.2, "kinetic_energy_and_motion": "La 89%"}, {"frequency_cm-1": 80, "symmetry": "Bu", "allowed_in": "infrared", "gruneisen_parameter": 2.3, "slope_cm-1_per_GPa": 2.1, "kinetic_energy_and_motion": "La 61%, Ni 30%"}, {"frequency_cm-1": 86, "symmetry": "Au", "allowed_in": "infrared", "gruneisen_parameter": 1.4, "slope_cm-1_per_GPa": 1.4, "kinetic_energy_and_motion": "La 54%, Ni 31%, Ga 15%"}, {"frequency_cm-1": 92, "symmetry": "Ag", "allowed_in": "Raman", "gruneisen_parameter": 1.1, "slope_cm-1_per_GPa": 1.2, "kinetic_energy_and_motion": "La 80%, Ga 16%"}, {"frequency_cm-1": 100, "symmetry": "Bu", "allowed_in": "infrared", "gruneisen_parameter": 1.5, "slope_cm-1_per_GPa": 1.8, "kinetic_energy_and_motion": "Ni 59%, La 39%"}, {"frequency_cm-1": 106, "symmetry": "Bg", "allowed_in": "Raman", "gruneisen_parameter": 1.3, "slope_cm-1_per_GPa": 1.7, "kinetic_energy_and_motion": "Ni 63%, Ga 29%"}, {"frequency_cm-1": 108, "symmetry": "Ag", "allowed_in": "Raman", "gruneisen_parameter": 1.4, "slope_cm-1_per_GPa": 1.8, "kinetic_energy_and_motion": "Ni 98%"}, {"frequency_cm-1": 108, "symmetry": "Bu", "allowed_in": "infrared", "gruneisen_parameter": 1.5, "slope_cm-1_per_GPa": 1.9, "kinetic_energy_and_motion": "La 56%, Ni 39%"}, {"frequency_cm-1": 118, "symmetry": "Ag", "allowed_in": "Raman", "gruneisen_parameter": 1.6, "slope_cm-1_per_GPa": 2.2, "kinetic_energy_and_motion": "Ga 49%, Ni 33%, La 18%"}, {"frequency_cm-1": 123, "symmetry": "Au", "allowed_in": "infrared", "gruneisen_parameter": 2.6, "slope_cm-1_per_GPa": 3.8, "kinetic_energy_and_motion": "Ni 95%"}, {"frequency_cm-1": 127, "symmetry": "Bu", "allowed_in": "infrared", "gruneisen_parameter": 1.5, "slope_cm-1_per_GPa": 2.2, "kinetic_energy_and_motion": "Ga 70%, Ni 16%"}, {"frequency_cm-1": 128, "symmetry": "Ag", "allowed_in": "Raman", "gruneisen_parameter": 1.9, "slope_cm-1_per_GPa": 2.9, "kinetic_energy_and_motion": "La 51%, Ni 46%"}, {"frequency_cm-1": 131, "symmetry": "Bu", "allowed_in": "infrared", "gruneisen_parameter": 2.1, "slope_cm-1_per_GPa": 3.2, "kinetic_energy_and_motion": "Ni 57%, La 32%"}, {"frequency_cm-1": 141, "symmetry": "Ag", "allowed_in": "Raman", "gruneisen_parameter": 2.8, "slope_cm-1_per_GPa": 4.7, "kinetic_energy_and_motion": "Ni 94%"}, {"frequency_cm-1": 144, "symmetry": "Bu", "allowed_in": "infrared", "gruneisen_parameter": 1.8, "slope_cm-1_per_GPa": 3.1, "kinetic_energy_and_motion": "Ni 76%"}, {"frequency_cm-1": 152, "symmetry": "Bg", "allowed_in": "Raman", "gruneisen_parameter": 2.1, "slope_cm-1_per_GPa": 3.8, "kinetic_energy_and_motion": "Ni 73%, Ga 27%"}, {"frequency_cm-1": 165, "symmetry": "Ag", "allowed_in": "Raman", "gruneisen_parameter": 1.8, "slope_cm-1_per_GPa": 3.5, "kinetic_energy_and_motion": "Ga 52%, Ni 37%"}, {"frequency_cm-1": 206, "symmetry": "Ag", "allowed_in": "Raman", "gruneisen_parameter": 1.64, "slope_cm-1_per_GPa": 4.0, "kinetic_energy_and_motion": "Ni 57%, Ga 43%"}, {"frequency_cm-1": 223, "symmetry": "Bu", "allowed_in": "infrared", "gruneisen_parameter": 1.49, "slope_cm-1_per_GPa": 3.9, "kinetic_energy_and_motion": "Ga 54%, Ni 45%"}, {"frequency_cm-1": 233, "symmetry": "Au", "allowed_in": "infrared", "gruneisen_parameter": 1.31, "slope_cm-1_per_GPa": 3.6, "kinetic_energy_and_motion": "Ga 62%, Ni 38%"}, {"frequency_cm-1": 252, "symmetry": "Bg", "allowed_in": "Raman", "gruneisen_parameter": 1.43, "slope_cm-1_per_GPa": 4.2, "kinetic_energy_and_motion": "Ni 59%, Ga 40%"}], "bulk_modulus_GPa": 85, "percent_change_of_axes_for_1_percent_of_volume": {"a": 0.48, "b": 0.25, "c": 0.26}}, "structure": {"cell": {"a": 10.274, "b": 4.228, "c": 8.187, "beta": 98.42}, "sites": [["La", "2a", 0, 0, 0], ["La", "4i", 0.3766, 0, 0.6194], ["Ni", "4i", 0.085, 0, 0.6408], ["Ni", "4i", 0.2561, 0, 0.912], ["Ga", "4i", 0.3239, 0, 0.2103]], "relaxed_in": "r²SCAN", "starting_structure": "a calculated one from the Materials Project"}, "ground_state": {"method": "r²SCAN", "program": "dft", "energy_above_hull_meV_per_atom": 18, "magnetic_order": "none"}, "notes_on_the_results": {"notes": ["If it's really a metal, free electrons largely hide the infrared lines.", "A separate calculation of its harmonic spectrum, by frozen waves, found no imaginary mode at its own wavevectors."]}, "run_times": {"this_property": ["r²SCAN relaxation in a fixed cell, 9 runs (9 atoms, 480 k-points): from 12 s (2 steps) to 50 s (3 steps) on 16 vCPUs, summing to 3.8 min.", "r²SCAN DFPT Γ-point phonons with their ground state, 3 runs (9 atoms, 480 k-points): 20 to 40 min each on 16 vCPUs, summing to 99 min.", "Together these used 27 vCPU-hours."]}}